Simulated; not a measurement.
{"formula": "SrAgBi", "space_group": "P6_3/mmc", "property": "optical response and colour of a metal", "method": {"name": "r²SCAN+rVV10", "program": "dft", "known_error": "In our tests on 21 metals, its reflectance near 633 nm missed the measured one by 4 percentage points in the median, but by 19 to 28 in copper, TiN and AuAl₂, and in an earlier test by 38 in VN."}, "notes": ["The spectrum is that of independent particles, without local fields or spin–orbit coupling. The free electrons' damping isn't calculated, but taken as 0.1 eV. The transitions between bands are smeared by 0.1 eV, and their lifetimes, which would smooth peaks and dips, are left out.", "A reflectance is a flat surface's at normal incidence, and the colour is that of its mirror reflection in daylight. They and ε are means over polarisations. The film is free-standing and has that mean ε, and the sunlight is AM1.5G. The sphere is far smaller than the wavelength, and a value for a range is a mean over photon energy.", "r²SCAN+rVV10 puts the filled d bands of Ag too high, so any transitions from them begin too low, in a true metal by some tenths of an eV."], "caution": "Some of these results are doubtful; see the notes after them.", "structure": {"cell": {"a": 4.879, "c": 8.597}, "sites": [["Sr", "2a", 0, 0, 0], ["Ag", "2c", "1/3", "2/3", 0.25], ["Bi", "2d", "1/3", "2/3", 0.75]], "relaxed_in": "r²SCAN+rVV10", "starting_structure": "a measured one from the Crystallography Open Database"}, "values": {"unscreened_plasma_energy_of_free_electrons_eV": null, "polarisation_of_plasmon_and_onset": "none, as they are those of the mean ε", "lowest_plasmon_eV": null, "interband_onset_eV": null, "reflectance_percent": {"450 nm": 55, "550 nm": 58, "633 nm": 48, "650 nm": 46}, "permittivity_at_633_nm": {"ε1": 27, "ε2": 9.8}, "interband_ε2": {"0.5 eV": 6.2, "0.75 eV": 5.4, "1 eV": 6.5, "1.25 eV": 7.2, "1.5 eV": 6.5, "2 eV": 12, "3 eV": 13, "5 eV": 6.8}, "colour_CIELAB": {"L*": 80, "a*": -7, "b*": 1, "C*": 7}, "sunlight_absorbed_by_an_opaque_piece_percent": 54, "daylight_through_a_10_nm_film_percent": 14, "width_of_hyperbolic_range_eV": 0.0, "absorption_of_a_small_sphere_in_water_um2_per_um3": {"400 to 700 nm": 11, "700 to 1350 nm": 1.9}, "mean_interband_ε2_from_800_to_2500_nm": 6.4}, "ground_state": {"method": "r²SCAN+rVV10", "program": "dft", "energy_above_hull_meV_per_atom": 0, "magnetic_order": "none"}, "notes_on_the_results": {"notes": ["In this method it is a semimetal, whose few free carriers depend on how the Fermi level is smeared. Their plasma energy comes out about 0.4 eV (0.4 across c and 0.2 along c), which is too rough to count as a value, and the plasmon gets none either.", "Up to 8 eV, the mean ε₂ of the transitions between bands has a local peak of 35 at 2.3 eV. It is already over 1 at 0.3 eV, the lowest energy that is looked at, so no onset is given.", "At 633 nm, depending on the polarisation, it reflects 47% across c and 50% along c, a contrast of 2 points by the unrounded values.", "The absorption of a small sphere of it in water has no strong, clear peak between 0.5 and 5 eV, but rises to 70 μm² per μm³ by 5 eV. The sphere's plasmon needs ε₁ near −3.5 and a small ε₂.", "From 4.01 eV to 5.07 eV, ε₁ is negative for one polarisation and positive for another, and that is the widest of several such stretches. But to count as hyperbolic it has to be larger in size than ε₂ in both, and no such range is 0.05 eV wide. Within that stretch it comes nearest at 4.58 eV, where ε is −2.0 + 6.3i across c and 1.5 + 4.7i along c.", "The remaining notes are on the crystal's structure and ground state.", "The ground state's bands, in r²SCAN+rVV10, touch or overlap only slightly, and that functional can close a real gap."]}, "run_times": {"this_property": ["r²SCAN+rVV10 single point with independent-particle optics (6 atoms, 405 k-points, 59 empty bands): 11 min on 4 vCPUs (AMD EPYC)."]}}